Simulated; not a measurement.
{"formula": "K2MoCl6", "space_group": "C2/m", "property": "electric field gradients and quadrupole couplings", "method": {"name": "r²SCAN+U+rVV10 (U = 2.7 eV on Mo)", "program": "dft", "known_error": "In our tests on 74 crystals, none a known magnet or with a U, 83 quadrupole couplings lay typically 10% from the measured ones, but small ones can be far off, and in four salts with nearly degenerate d orbitals Fe's Mössbauer splittings were mostly 1.6 to 3 times too large."}, "notes": ["The gradients are for atoms at rest. Vzz is the tensor's principal value of largest size. A coupling is the size of eQVzz/h, for the isotope's tabulated quadrupole moment Q (Stone, IAEA, INDC(NDS)-0833, 2021). A site's number counts its element's sites in the structure's order.", "The gradients are those of the magnetic state, whose order, uneven filling of the orbitals or slight distortion can give a site a gradient or an asymmetry that the structure's symmetry forbids. Where it makes a site's atoms differ, the largest is given. An NQR line leaves out the hyperfine field of that order, which would split it.", "The remaining notes are on the crystal's structure and ground state.", "A real form can lie above another if it is made at high pressure or temperature. DFT can also misrank two forms, as r²SCAN puts rutile above anatase, and hcp Co above bcc.", "r²SCAN+U+rVV10 can choose the wrong magnetic order, or give one to a crystal that really has none.", "With a U, an order of the d orbitals can distort a crystal far more than it really does."], "caution": "The crystal's structure or ground state is in some doubt; see the notes after the results.", "values": {"sites": {"K": {"Vzz_1e21_V_per_m2": -0.29, "asymmetry": 0.61, "isotope": "39K", "quadrupole_coupling_size_MHz": 0.427, "highest_NQR_line_MHz": 0.226}, "Mo": {"Vzz_1e21_V_per_m2": -14.3, "asymmetry": 0.63, "isotope": "95Mo", "quadrupole_coupling_size_MHz": 7.59, "highest_NQR_line_MHz": 2.13}, "Cl1": {"Vzz_1e21_V_per_m2": 10.3, "asymmetry": 0.52, "Vzz_axis": "towards a neighbouring Mo", "isotope": "35Cl", "quadrupole_coupling_size_MHz": 20.3, "highest_NQR_line_MHz": 10.6}, "Cl2": {"Vzz_1e21_V_per_m2": 11.0, "asymmetry": 0.18, "Vzz_axis": "towards a neighbouring Mo", "isotope": "35Cl", "quadrupole_coupling_size_MHz": 21.7, "highest_NQR_line_MHz": 10.9}}}, "structure": {"cell": {"a": 11.759, "b": 6.939, "c": 7.168, "beta": 126.97}, "sites": [["K", "4i", 0.2475, 0, 0.7406], ["Mo", "2a", 0, 0, 0], ["Cl", "4i", 0.2496, 0, 0.2985], ["Cl", "8j", 0.0284, 0.2428, 0.7917]], "relaxed_in": "r²SCAN+U+rVV10 (U = 2.7 eV on Mo)", "starting_structure": "a measured one from the Crystallography Open Database"}, "ground_state": {"method": "r²SCAN+U+rVV10", "program": "dft", "energy_above_hull_meV_per_atom": 8, "magnetic_order": "antiferromagnetic"}, "notes_on_the_results": {"notes": ["By Löwdin's projections, Cl1's p orbital along the axis of Vzz holds 1.69 electrons, and the two across it 1.89 each on average; Cl2's p orbital along the axis of Vzz holds 1.69 electrons, and the two across it 1.91 each on average. These counts move charge from anions to cations, so they compare only between sites with like neighbours, and to about 0.03 electron. In our tests such counts followed large changes of a gradient, but not always those of about 10%.", "The remaining notes are on the crystal's structure and ground state.", "The crystal's relaxation began in space group Fm-3m with 9 atoms in the primitive cell, and didn't keep that symmetry.", "The crystal lies 8 meV per atom above another structure of this formula, one from our own calculations in space group I4/m.", "The electrons with a U may settle in several states, and this is the lowest that a search found in this cell.", "The gap in r²SCAN+U+rVV10 may be too narrow, but a U on Mo or W can also open a gap in a crystal that is really a metal."]}, "run_times": {"this_property": ["r²SCAN+U+rVV10 single point with electric field gradients (18 atoms, 96 k-points, spin-polarised): 32 s on 16 vCPUs (AMD EPYC).", "r²SCAN+U+rVV10 single point (18 atoms, 96 k-points, spin-polarised): 43 s on 16 vCPUs (AMD EPYC).", "Together these used 20 vCPU-minutes."]}}